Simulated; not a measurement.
{"series": "Loss of NCO from P(NCO)Z2 as a radical, in the gas", "what_changes": "the ligand Z, which stays", "about": "These values are gathered from the members' own records, and the series may have further members that aren't given here. A pair of members is compared in the methods that have both. The methods disagree on it if two put it in opposite orders, each by more than any stated margin, and it's otherwise too close to tell if one is within that margin. Signs are counted likewise. A percentage is null where the mean size is within the margin. Agreement between methods doesn't show that they're right.", "quantities": [{"quantity": "the reaction's enthalpy at 298 K, in kJ/mol", "methods_and_checks": ["Single points, in Gaussian bases, on PBE0-D3(BJ) structures, with shared vibrational and spin–orbit terms. CCSD(T) is in a triple-zeta basis, with MP2's correction to quadruple zeta. A member may never have been made. The check that follows covers only the members that are marked as within it. On 36 measured main-group bond enthalpies (nearly all to H, halogens or alkyls, and none of them to Ga or In), ωB97M-V is off by a mean of 10 kJ/mol (3.1%), and passes the marks that were set beforehand."], "members": [{"member": "PH2(NCO) (Z = H)", "ωB97M-V": 352.1, "PBE0-D3(BJ)": 347.9, "r²SCAN-D4": 332.8, "ωB97M(2)": 354.4, "CCSD(T)": 342.5}, {"member": "PMe2(NCO) (Z = Me)", "ωB97M-V": 381.0, "PBE0-D3(BJ)": 373.8, "r²SCAN-D4": 360.6, "ωB97M(2)": 385.4, "CCSD(T)": 374.2}, {"member": "PCl2(NCO) (Z = Cl)", "ωB97M-V": 349.0, "PBE0-D3(BJ)": 343.2, "r²SCAN-D4": 332.7, "ωB97M(2)": 353.6, "CCSD(T)": 342.7}, {"member": "P(NCO)3 (Z = NCO, isocyanato)", "ωB97M-V": 355.1, "PBE0-D3(BJ)": 347.4, "r²SCAN-D4": 335.9, "ωB97M(2)": 361.9, "CCSD(T)": 353.4}], "agreement": {"margin": 4.0, "all methods": {"on_each_member's_sign": {"agree": 4, "disagree": 0}, "on_each_pair's_order": {"agree": 3, "disagree": 0, "too_close_to_tell": 3}}, "PBE0-D3(BJ) against ωB97M-V": {"on_each_member's_sign": {"agree": 4, "disagree": 0}, "on_each_pair's_order": {"agree": 4, "disagree": 0, "too_close_to_tell": 2}, "mean_difference": -6.23, "mean_absolute_difference_as_percent_of_the_mean_size": 1.7, "mean_absolute_difference_in_changes_between_members_as_percent_of_their_mean_size": 12.0}, "r²SCAN-D4 against ωB97M-V": {"on_each_member's_sign": {"agree": 4, "disagree": 0}, "on_each_pair's_order": {"agree": 3, "disagree": 0, "too_close_to_tell": 3}, "mean_difference": -18.8, "mean_absolute_difference_as_percent_of_the_mean_size": 5.2, "mean_absolute_difference_in_changes_between_members_as_percent_of_their_mean_size": 12.5}, "ωB97M(2) against ωB97M-V": {"on_each_member's_sign": {"agree": 4, "disagree": 0}, "on_each_pair's_order": {"agree": 4, "disagree": 0, "too_close_to_tell": 2}, "mean_difference": 4.52, "mean_absolute_difference_as_percent_of_the_mean_size": 1.3, "mean_absolute_difference_in_changes_between_members_as_percent_of_their_mean_size": 13.8}, "CCSD(T) against ωB97M-V": {"on_each_member's_sign": {"agree": 4, "disagree": 0}, "on_each_pair's_order": {"agree": 4, "disagree": 0, "too_close_to_tell": 2}, "mean_difference": -6.1, "mean_absolute_difference_as_percent_of_the_mean_size": 1.7, "mean_absolute_difference_in_changes_between_members_as_percent_of_their_mean_size": 24.4}}}, {"quantity": "the length of the bond that breaks, in Å", "methods_and_checks": ["Relaxed in PBE0-D3(BJ), in the DFT code. On 33 measured gas-phase bond lengths, PBE0-D3(BJ) is off by a mean of 0.009 Å (0.5%), and passes the marks that were set beforehand."], "members": [{"member": "PH2(NCO) (Z = H)", "PBE0-D3(BJ)": 1.703}, {"member": "PMe2(NCO) (Z = Me)", "PBE0-D3(BJ)": 1.717}, {"member": "PCl2(NCO) (Z = Cl)", "PBE0-D3(BJ)": 1.681}, {"member": "P(NCO)3 (Z = NCO, isocyanato)", "PBE0-D3(BJ)": 1.691}]}]}